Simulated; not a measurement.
{"formula": "Sr3Pd2Sb4", "space_group": "C2/m", "property": "Mössbauer parameters", "of": {"nucleus": "121Sb"}, "method": {"name": "r²SCAN+rVV10", "program": "dft", "known_error": "In our tests its isomer shifts missed 16 measured ones by 0.5 mm/s on average, and its quadrupole couplings missed 83 measured ones of various elements, three of them Sb's, by 10% in the median."}, "notes": ["The parameters are for atoms at rest. Velocities are for the γ ray of 37.13 keV. The coupling is eQVzz, for the ground level's tabulated quadrupole moment Q of −543 mb (Stone, IAEA, INDC(NDS)-0833, 2021). A site's number counts its element's sites in the structure's order.", "The isomer shift is against InSb, from the density at the nucleus by a straight line that is fitted to the measured shifts of 16 sites. In our tests that line put InSb itself at +0.47 mm/s, and not at zero. How well it ranks similar crystals hasn't been tested.", "Spin–orbit coupling is left out, which can move the gradients at and beside Sb. In our tests it moved some heavy elements' by next to nothing, and Bi's in Bi₂Se₃ by over half."], "values": {"sites": {"Sb1": {"isomer_shift_mm_per_s": 0.58, "quadrupole_coupling_mm_per_s": -11.06, "Vzz_1e21_V_per_m2": 25.2, "asymmetry": 0.47, "Vzz_axis": "at 66° to its shortest bond (to Pd)"}, "Sb2": {"isomer_shift_mm_per_s": -0.77, "quadrupole_coupling_mm_per_s": 16.96, "Vzz_1e21_V_per_m2": -38.7, "asymmetry": 0.09, "Vzz_axis": "at 63° to its shortest bond (to Pd)"}}, "mean_isomer_shift_mm_per_s": -0.09}, "structure": {"cell": {"a": 11.882, "b": 4.703, "c": 8.979, "beta": 103.36}, "sites": [["Sr", "2a", 0, 0, 0], ["Sr", "4i", 0.3813, 0, 0.3036], ["Pd", "4i", 0.296, 0, 0.6073], ["Sb", "4i", 0.0901, 0, 0.3938], ["Sb", "4i", 0.2909, 0, 0.912]], "relaxed_in": "r²SCAN+rVV10", "starting_structure": "a calculated one from the Alexandria database"}, "ground_state": {"method": "r²SCAN+rVV10", "program": "dft", "energy_above_hull_meV_per_atom": 56, "magnetic_order": "none"}, "notes_on_the_results": {"notes": ["By Löwdin's projections, Sb1's valence shell holds 1.52 s and 3.58 p electrons, of which the p orbital along the axis of Vzz holds 1.02 electrons, and the two across it 1.28 each on average; Sb2's valence shell holds 1.58 s and 3.49 p electrons, of which the p orbital along the axis of Vzz holds 1.42 electrons, and the two across it 1.04 each on average. These counts move charge from anions to cations, so they compare only between sites with like neighbours, and to about 0.03 electron. In our tests such counts followed large changes of a gradient, but not always those of about 10%. In a few test crystals an s electron was worth about −19 mm/s of shift, and a p electron +1.", "The remaining notes are on the crystal's structure and ground state.", "Another structure of this formula, one from Alexandria in space group C2/m too but with its atoms arranged differently, lies 20 meV per atom below the crystal."]}, "run_times": {"this_property": ["r²SCAN+rVV10 single point with electric field gradients, 2 runs (9 atoms): 20 s (810 k-points) and 34 s (1,728 k-points) on 16 vCPUs (AMD EPYC).", "r²SCAN+rVV10 single point (9 atoms, 432 k-points): 15 s on 16 vCPUs (AMD EPYC).", "Together these used 18 vCPU-minutes."]}}